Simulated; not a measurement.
{"formula": "CaMg5P4", "space_group": "P-3m1", "property": "spin–orbit splittings at the band edges", "method": {"name": "r²SCAN with spin–orbit coupling", "program": "dft", "known_error": "In our tests on 11 semiconductors with no atom heavier than tellurium, r²SCAN's split-off energies were typically 5% under the measured ones (in Carrier and Wei, arXiv:cond-mat/0403409), while its gaps are usually too narrow, and its spin splittings have had only one test against measurement (Sakano et al., arXiv:1205.3005)."}, "notes": ["The bands, and so the gap, were made self-consistent with spin–orbit coupling, with no atom moved.", "The crystal has an inversion, which with time reversal keeps every level twofold, so no band's spins are split.", "Coordinates of k are in the reciprocal axes of the conventional cell.", "The remaining notes are on the crystal's structure and ground state.", "The gap in r²SCAN is typically 20 to 30% too narrow, by our tests."], "values": {"r²SCAN_gap_without_the_coupling_eV": 1.67, "r²SCAN_gap_with_the_coupling_eV": 1.67, "valence_top_at": "Γ", "conduction_bottom_at": "near k = (0.5, 0, 0.33)", "valence_spin_splitting_meV": 0, "valence_spin_splitting_coefficient_α_eV_Å": 0, "conduction_spin_splitting_meV": 0, "conduction_spin_splitting_coefficient_α_eV_Å": 0}, "structure": {"cell": {"a": 4.188, "c": 13.488}, "sites": [["Ca", "1a", 0, 0, 0], ["Mg", "1b", 0, 0, 0.5], ["Mg", "2d", "1/3", "2/3", 0.1894], ["Mg", "2d", "1/3", "2/3", 0.6709], ["P", "2d", "1/3", "2/3", 0.3864], ["P", "2d", "1/3", "2/3", 0.8684]], "relaxed_in": "r²SCAN", "starting_structure": "a calculated one, made by putting other elements into a structure from the Materials Project or the Crystallography Open Database and relaxing it with the learned potential PET-OMat"}, "ground_state": {"method": "r²SCAN", "program": "dft", "energy_above_hull_meV_per_atom": 21, "magnetic_order": "none"}, "notes_on_the_results": {"notes": ["Without the coupling, neither edge is a threefold level that lies clear of the other bands, so no split-off energy is given."]}, "run_times": {"this_property": ["r²SCAN+SOC single point with band energies (10 atoms, 72 k-points, with a search for the band edges over many further k-points): 9 s on 16 vCPUs (AMD EPYC)."]}}